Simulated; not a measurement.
{"formula": "Li2NiO3", "space_group": "C2/m", "property": "large polarons", "method": {"name": "r²SCAN+U (U = 2.4 eV on Ni), by Fröhlich's model and Feynman's solution of it, from the band masses, the Born charges and the vibrations at Γ", "program": "dft", "known_error": "In our tests on six simple semiconductors and halides, the electrons' coupling lay within 20% of the value that follows from measurements in five (listed by Devreese, arXiv:cond-mat/0004497) and was half of it in CuCl (whose measured phonon we took from memory), and holes, edges of d or f bands and compounds of Pb, Bi or Po weren't tested."}, "notes": ["Masses are in electron masses, at the polar phonons' energy from each band edge, and α is the Fröhlich coupling. The model leaves out short-range forces, which can trap a carrier whatever its α.", "Here k is in the reciprocal vectors of the cell that is given.", "The remaining notes are on the crystal's structure and ground state.", "In a compound of low-spin Fe, Co or Ni without moments, the gap in r²SCAN+U can be too wide as well as too narrow."], "structure": {"cell": {"a": 4.838, "b": 8.369, "c": 4.943, "beta": 109.28}, "sites": [["Li", "2a", 0, 0, 0], ["Li", "2d", 0, 0.5, 0.5], ["Li", "4g", 0, 0.3374, 0], ["Ni", "4h", 0, 0.1669, 0.5], ["O", "4i", 0.2185, 0, 0.725], ["O", "8j", 0.2469, 0.1787, 0.2781]], "relaxed_in": "r²SCAN+U (U = 2.4 eV on Ni)", "starting_structure": "a calculated one from the Materials Project"}, "values": {"electron_frohlich_coupling": 1.75, "electron_polaron_binding_meV": 116, "electron_polaron_mass_m_e": 2.8, "hole_frohlich_coupling": 2.05, "hole_polaron_binding_meV": 137, "hole_polaron_mass_m_e": 3.9, "mean_longitudinal_polar_phonon_meV": 65}, "ground_state": {"method": "r²SCAN+U", "program": "dft", "energy_above_hull_meV_per_atom": 0, "magnetic_order": "none"}, "notes_on_the_results": {"notes": ["ε∞ is 6.59 and ε₀ is 15.8, and 1/ε∞ − 1/ε₀, as a mean over directions, is 0.0903. The longitudinal polar modes that screen most lie between 38 and 86 meV.", "Electrons, at a point near k = (0.15, 1, 0.38): the conductivity mass is 1.9, and α uses ⟨√m⟩² = 1.8. Summed over the polar modes, α is 1.75, and with a mean phonon of 65 meV the length √(ħ/2mω) is 5.8 Å. That is only a few atomic spacings, so the model's values are rough. The polaron is bound by 116 meV, and its mass is 2.8. By direction and band, the masses run from about 1.1 to 3.7 or more, so one mass stands for them only roughly.", "Holes, at a point near k = (0.25, 1, −0.25): the conductivity mass is 2.5, and α uses ⟨√m⟩² = 2.4. Summed over the polar modes, α is 2.05, and with a mean phonon of 65 meV the length √(ħ/2mω) is 4.9 Å. The polaron is bound by 137 meV, and its mass is 3.9. With the band's anisotropy, the coupling adds to the polaron's mass, to first order, as α = 2.27 would in a round band. By direction and band, the masses run from about 1.4 to 5.5 or more, so one mass stands for them only roughly. So heavy a carrier, with so short a length, may really be a small polaron, which this model doesn't describe. Another valley at a point near k = (0.24, 0, −0.02), 0.14 eV further from the gap, is left out.", "Each band within 0.12 eV of an edge is calculated out to 0.4 Å⁻¹ from it, and interpolated smoothly between the calculated directions. The conductivity mass is from the carriers' mean squared speed in those bands, by Boltzmann's weights. Their kT is set to two fifths of the phonons' energy, so that a parabolic band's current would be carried at that energy.", "For the coupling and the range of masses, a band is taken as a parabola in each direction, which understates α and the polaron's mass where it flattens further out. Where it doesn't reach the phonons' energy, the parabola is fitted where it comes nearest to that, and is rough. In the coupling, a split-off band counts by its Boltzmann factor at 300 K, or is left out if it's over 0.04 eV away and flat in some direction. A polaron's mass is the conductivity mass times the factor that Feynman's whole solution gives for the ellipsoid that best fits its band."]}, "run_times": {"this_property": ["r²SCAN+U DFPT Γ-point phonons, permittivity and Born charges with their ground state (12 atoms, 180 k-points, further k-points of its own for the field's response): 31 s on 16 vCPUs (AMD EPYC).", "r²SCAN+U single point with band energies, 2 runs (12 atoms, 448 k-points): 9 s (bands at 197 k-points) and 9 s (bands at 196 k-points) on 16 vCPUs (AMD EPYC).", "r²SCAN+U single point with band energies, 7 runs (12 atoms, 448 k-points): from 11 s to 15 s (both of those: bands at 10 k-points) on 4 vCPUs (AMD EPYC), summing to 91 s.", "r²SCAN+U single point with band energies, 3 runs (12 atoms, 448 k-points, bands at 15 k-points): 16 to 27 s each on 4 vCPUs (Intel Xeon), summing to 70 s.", "Together these used 24 vCPU-minutes."]}}